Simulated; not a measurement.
{"formula": "GaAlO3", "space_group": "C2/m", "property": "lattice thermal conductivity", "of": {"temperature_K": 600}, "method": {"name": "the phonons' Boltzmann equation with three-phonon, four-phonon and isotope scattering, and wave-like tunnelling between branches, on forces from r²SCAN", "program": "The DFT code, phono3py 4.13 and FourPhonon 1.3, with our own scripts for the force constants", "known_error": "In our test of r²SCAN near 300 K on 44 crystals that are bonded in three dimensions, it lay typically 13% above single crystals' measured values and 50% above polycrystals', and one in ten was off by a factor of 2."}, "notes": ["The conductivity is the ordered model's. Scattering by disorder is left out, so the disordered alloy's may be several times lower, above all where it mixes unlike masses.", "The conductivity is a mean over directions, for the perfect lattice as it is at 0 K, whether or not that survives to this temperature.", "The force constants were fitted to the forces in 142 randomly displaced supercells, with Born charges found by perturbation theory with r²SCAN.", "The strongest bonds set the cubic forces' share, which says little of a loosely held atom.", "The carriers' medians are weighted by the heat that each mode carries, and that of the free path needn't be the product of the other two. These medians follow whichever modes still carry the heat, so more scattering can raise them.", "Branches are counted from the lowest at each wavevector.", "The phonons' mesh has 918 wavevectors, and a listed mode's share of the heat is that of all its equivalent wavevectors together. The modes nearest Γ also stand for the longer waves that the mesh misses, so their shares, and those of the lowest frequencies, depend on the mesh.", "Tunnelling between branches is in the conductivity, and is left out of the shares of the heat and of the medians. Tunnelling isn't calculated again for any figure in grains, with one isotope or without four-phonon scattering.", "The grains' walls are taken to scatter every phonon.", "Wavevectors q are in the reciprocal axes of the conventional cell.", "The remaining notes are on the crystal's structure and ground state.", "The gap in r²SCAN is typically 20 to 30% too narrow, by our tests."], "values": {"conductivity_W_per_m_K": 12, "conductivity_by_axis_W_per_m_K": {"a": 8.4, "b": 16, "c": 9.8}, "isotopically_pure_conductivity_W_per_m_K": 12, "conductivity_in_100_nm_grains_W_per_m_K": 8.1, "lattice_thermal_diffusivity_mm2_per_s": 3.1, "isochoric_heat_capacity_MJ_per_m3_K": 3.77, "heat_carriers": {"median_free_path_nm": 26, "median_speed_km_per_s": 4.1, "median_lifetime_ps": 5.7, "percent_of_heat_capacity_that_carries_half_the_heat": 0.94}, "frequency_below_which_heat_is_carried_cm-1": {"50%": 105, "90%": 293}, "percent_of_heat_by_frequency_cm-1": {"0 to 50": 18, "50 to 100": 29, "100 to 150": 21, "150 to 200": 11, "200 to 250": 7, "250 to 300": 5, "300 to 350": 3, "350 to 400": 1, "400 to 450": 1, "over 450": 4}, "percent_of_heat_by_branch": {"1": 22, "2": 27, "3": 21, "4": 6, "5": 4, "6": 3, "7 to 30": 17}, "modes_that_carry_the_most_heat": [{"branch": 2, "at": "q = (0, 0, 1/9)", "equivalent_wavevectors": 2, "frequency_cm-1": 29, "speed_km_per_s": 4.6, "lifetime_ps": 120, "percent_of_heat": 3.2}, {"branch": 1, "at": "q = (0, 1/17, 1/9)", "equivalent_wavevectors": 4, "frequency_cm-1": 42, "speed_km_per_s": 4.9, "lifetime_ps": 54, "percent_of_heat": 3.1}, {"branch": 3, "at": "q = (0, 0, 1/9)", "equivalent_wavevectors": 2, "frequency_cm-1": 60, "speed_km_per_s": 8.8, "lifetime_ps": 29, "percent_of_heat": 2.9}, {"branch": 1, "at": "q = (1/3, 0, 0)", "equivalent_wavevectors": 2, "frequency_cm-1": 44, "speed_km_per_s": 4.5, "lifetime_ps": 54, "percent_of_heat": 2.0}, {"branch": 2, "at": "q = (0, 1/17, 1/9)", "equivalent_wavevectors": 4, "frequency_cm-1": 53, "speed_km_per_s": 5.4, "lifetime_ps": 26, "percent_of_heat": 1.8}, {"branch": 2, "at": "q = (0, 1/17, 0)", "equivalent_wavevectors": 2, "frequency_cm-1": 34, "speed_km_per_s": 5.2, "lifetime_ps": 52, "percent_of_heat": 1.8}, {"branch": 2, "at": "q = (1/3, 0, −1/9)", "equivalent_wavevectors": 2, "frequency_cm-1": 41, "speed_km_per_s": 4.1, "lifetime_ps": 57, "percent_of_heat": 1.7}, {"branch": 2, "at": "q = (1/3, 1/17, −1/9)", "equivalent_wavevectors": 4, "frequency_cm-1": 64, "speed_km_per_s": 5.2, "lifetime_ps": 19, "percent_of_heat": 1.4}], "heat_capacity_weighted_anharmonic_linewidth_percent_of_frequency": 2.2, "cubic_forces_at_classical_thermal_displacements_percent_of_harmonic": 18, "four_phonon_percent_of_heat_carrying_phonons_scattering": 7, "tunnelling_percent_of_conductivity": 5}, "structure": {"cell": {"a": 12.003, "b": 2.954, "c": 5.724, "beta": 104.26}, "sites": [["Ga", "4i", 0.0915, 0, 0.2969], ["Al", "4i", 0.3399, 0, 0.1816], ["O", "4i", 0.1651, 0, 0.6174], ["O", "4i", 0.1751, 0, 0.0611], ["O", "4i", 0.4988, 0, 0.2409]], "relaxed_in": "r²SCAN", "starting_structure": "an ordered model of a disordered alloy, made by putting other elements into a structure from the Materials Project or the Crystallography Open Database and relaxing it with the learned potential PET-OMat"}, "ground_state": {"method": "r²SCAN", "program": "dft", "energy_above_hull_meV_per_atom": 2, "magnetic_order": "none"}, "notes_on_the_results": {"notes": ["The conductivity would be 7% higher without four-phonon scattering, and 1% lower in the relaxation-time approximation.", "Our own correction for the longest sound waves, which phono3py's mesh samples poorly, gives 12% of the conductivity.", "A separate calculation of its harmonic spectrum, by frozen waves, found no imaginary mode at its own wavevectors."]}, "run_times": {"this_property": ["Drawing of randomly displaced supercells: 2 s on 4 vCPUs (Intel Xeon).", "r²SCAN single point, 136 runs: from 4 s (30 atoms, 2×2×2 k-mesh) to 23 s (50 atoms, 2×2×2 k-mesh) on 4 vCPUs (AMD EPYC), summing to 26 min.", "r²SCAN single point, 10 runs (50 atoms): from 4 s (12 k-points) to 11 s (18 k-points) on 16 vCPUs (AMD EPYC), summing to 77 s.", "r²SCAN DFPT permittivity and Born charges with their ground state (10 atoms, 96 k-points, 96-point k-mesh for the density and further k-points of its own for the field's response): 9 s on 16 vCPUs (AMD EPYC).", "phono3py and FourPhonon, phonon Boltzmann transport with three-phonon scattering and randomly sampled four-phonon processes, after a fit of force constants to given forces (10 atoms, 918 three-phonon q-points): 6.0 min on 16 vCPUs (AMD EPYC).", "Together these used 3.7 vCPU-hours."]}}